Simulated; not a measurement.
{"formula": "La5In2Si2", "space_group": "Cmce", "property": "magnetic ground state among collinear orders", "method": {"name": "r²SCAN", "program": "dft", "known_error": "On metals with no moment on V to Ni or in an f shell in our tests, it told rightly whether a magnet has a net moment or is an antiferromagnet in 4 of 7, gave moments to 7 of 18 that have no magnetic order, and made weak magnets' moments several times too large. Its competing phases and elements may have used any of our builds. Put on one zero, their energies agreed within 0.13 meV per atom in nine of ten, but about one magnetic run in fifty ended in another state."}, "notes": ["The moments are spins alone, and a site's is that within a sphere whose radius is about 0.4 of its atom's shortest bond.", "A label such as La1 counts that element's sites, in the structure's order.", "r²SCAN can give a metal moments that are too large, or that the real one lacks, and can choose the wrong order."], "caution": "Some of these results are doubtful; see the notes after them.", "values": {"magnetic_order": "antiferromagnetic", "kind_of_order_is_decided_in_this_method": true, "net_moment_μB_per_formula_unit": 0.0, "site_moments_μB": {"La1": [0.3, -0.3], "La2": [0.11, -0.11]}, "list_of_orders": [{"order": "the ground state's order (spins opposed in none of the La1–La1 pairs at 5.75 Å and all at 9.23 Å)", "energy_meV_per_magnetic_atom": -5.0}, {"order": "parallel spins", "energy_meV_per_magnetic_atom": 0}, {"order": "spins opposed in half of the La1–La1 pairs at 5.75 Å and all at 9.23 Å", "energy_meV_per_magnetic_atom": 1.2}, {"order": "spins opposed in half of the La1–La1 pairs at 5.75 Å and none at 9.23 Å", "energy_meV_per_magnetic_atom": 3.5}, {"order": "spins opposed in all of the La1–La1 pairs at 5.75 Å and all at 9.23 Å", "energy_meV_per_magnetic_atom": 12.6}]}, "structure": {"cell": {"a": 16.592, "b": 8.081, "c": 8.176}, "sites": [["La", "4a", 0, 0, 0], ["La", "16g", 0.1276, 0.191, 0.3188], ["In", "8d", 0.2203, 0, 0], ["Si", "8f", 0, 0.1056, 0.6092]], "relaxed_in": "r²SCAN", "starting_structure": "a calculated one from the Alexandria database"}, "ground_state": {"method": "r²SCAN", "program": "dft", "energy_above_hull_meV_per_atom": 56}, "notes_on_the_results": {"notes": ["By their coarse meshes of k-points, the list's energies can be several meV off.", "Spins are parallel out to 8.18 Å, and opposed in all of the La1–La1 pairs at 9.23 Å and in all at 9.25 Å. The spins form alternating (100) layers, 8.3 Å apart.", "This is the lowest state found from eight collinear starts. The list's distances and energies, per magnetic atom, are from rougher runs with fewer k-points, on the structure relaxed from parallel spins. With the full k-points, and relaxed only where that promised a gain, this state lies 4.8 meV per magnetic atom below parallel spins. Relaxing this order promised next to no gain, so its structure is the one to which the parallel start relaxed. The list leaves out further states, from +8.1 up. The atoms that count as magnetic here are 1/5 of the La."]}}